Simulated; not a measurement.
{"formula": "Ba2Ni(BO3)2", "space_group": "C2/m", "property": "refractive index and optical absorption", "method": {"name": "r²SCAN+U by independent particles, moved to HSE06's gap, without excitons, local fields, phonons or spin–orbit coupling", "program": "dft", "known_error": "We have no test on magnets, and in our tests on 54 other crystals with direct gaps over 1.2 eV, it missed the refractive index measured below the gap by 3% on average."}, "notes": ["In a magnet one shift for all transitions is crude, and those within an ion's own shell, which colour many such crystals, are missing.", "The onsets share the error of HSE06's gap. In our tests on 44 magnetic insulators of 3d metals, HSE06 missed the measured gap, mostly an edge of absorption, by 0.7 eV on average, and was usually too wide.", "The remaining notes are on the crystal's structure and ground state.", "In our tests on oxides of divalent Mn or Ni, the gap in r²SCAN with a U was mostly too narrow, by up to 1.8 eV.", "r²SCAN+U can choose the wrong magnetic order, or give one to a crystal that really has none."], "values": {"refractive_index_at_long_wavelengths": 1.82, "electronic_permittivity": 3.32, "refractive_index_at_589_nm": 1.84, "refractive_index_at_589_nm_by_polarisation": {"nearly perpendicular to the ab plane": 1.78, "at 9° from a": 1.87, "at 8° from b": 1.88}, "birefringence_at_long_wavelengths": 0.091, "birefringence_at_589_nm": 0.098, "abbe_number": 55, "onset_of_direct_absorption_at_1_per_μm_eV": 5.44, "onset_above_band_gap_eV": 0.26, "onset_of_direct_absorption_at_10_per_μm_eV": 5.89, "direct_absorption_at_589_nm_per_μm": 0, "efficiency_of_an_ideal_solar_cell_0.5_μm_thick_by_direct_absorption_percent": 0.0}, "structure": {"cell": {"a": 9.321, "b": 5.301, "c": 6.242, "beta": 117.97}, "sites": [["Ba", "4i", 0.218, 0, 0.6741], ["Ni", "2a", 0, 0, 0], ["B", "4i", 0.4189, 0, 0.2271], ["O", "4i", 0.2631, 0, 0.2012], ["O", "8j", -0.002, 0.2741, 0.2409]], "relaxed_in": "r²SCAN+U (U = 2.4 eV on Ni)", "starting_structure": "a calculated one from the Open Quantum Materials Database"}, "ground_state": {"method": "r²SCAN+U", "program": "dft", "energy_above_hull_meV_per_atom": 5, "magnetic_order": "antiferromagnetic"}, "notes_on_the_results": {"notes": ["Every transition is moved up by 1.24 eV, which makes the least direct gap 5.26 eV, as in HSE06. The band gap in HSE06 is 5.17 eV, and without phonons nothing is absorbed between the two.", "The transition across r²SCAN+U's least direct gap is forbidden or nearly so: its Kane energy 2|p|²/m is under 0.01 eV. No transition at that point up to 3.0 eV higher has a mean Kane energy of 1 eV.", "Some polarisation reaches 1 per μm at 5.41 eV, and at 5.59 eV all of them do, a spread of 0.18 eV. The first polarisation lies at 18° from b and the last nearly perpendicular to the ab plane, 88° apart.", "Up to 12 eV, the mean ε₂, smoothed by 0.1 eV, has peaks of 0.83 at 6.2 eV and 4.1 at 9.5 eV."]}, "run_times": {"this_property": ["HSE06 single point with band energies (22 atoms, 18 k-points, bands at 8 k-points, spin-polarised): 33 s on 16 vCPUs (AMD EPYC).", "r²SCAN+U single point with independent-particle optics (22 atoms, 144 k-points, 172 bands, k·p interpolation between the k-points, spin-polarised): 1.7 min on 16 vCPUs (AMD EPYC).", "r²SCAN+U single point with independent-particle optics (22 atoms, 144 k-points, 1 k-point for the optics, 67 empty bands, spin-polarised): 47 s on 16 vCPUs (AMD EPYC).", "Together these used 49 vCPU-minutes."]}}